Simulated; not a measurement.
{"fragment": "N", "formula": "N", "face": "Pt(111)", "about": "Part of a network of reactions for the thermal atomic layer deposition of Pt on itself. The slab was cut from the crystal at rev-vdW-DF2's lattice (a = 3.954 Å), and is 6.8 Å thick, with its lowest 50% of atoms held. In rev-vdW-DF2's tests of this slab with Cl, CO and an adatom, a finer k-mesh than the energies' moved an energy of adsorption by up to 0.02 eV (1.5%), a wider cell (where the site was the same) by 0.03 eV (1.7%), and more held layers by 0.04 eV (2.7%), where the percentages are of those energies' mean size.", "method": "Plane-wave PAW DFT. rev-vdW-DF2 made the structures and vibrations, from starts that learned potentials proposed, and r²SCAN+rVV10, optB88-vdW and RPBE are single points on those structures. optB88-vdW is close kin to rev-vdW-DF2, so their agreement shows little, and RPBE has no dispersion, so it binds large fragments too weakly. A star marks what is adsorbed. Each fragment is alone in its cell on a clean face, where a film that grows is crowded and rough. Energies are electronic, with no zero-point energy unless they say so. The slab is Pt76, with its lowest 38 atoms held, in a cell of 1.29 nm² by 20 Å, with a dipole correction. Its k-mesh is 2×2 shifted for structures and 3×3 shifted for energies, which are extrapolated from a Gaussian smearing of 0.2 eV. Each energy had a search for lower electronic states. rev-vdW-DF2's also tested for a magnet, and the other methods have spin only where it found one. Free molecules and solids were relaxed in rev-vdW-DF2 too, in cells and meshes of their own, and each method has one cutoff for them and the slab. Atoms count as bonded within 1.22 times the sum of their covalent radii plus 0.1 Å, and hollows of different stacking aren't told apart. Wavenumbers are with the slab held still, so by the reduced mass the stretch of a bond to one of its atoms is too low, by up to about half where that atom is much the lighter.", "search": "The learned potential PET-MAD relaxed 32 starts, which were made by docking it at random sites. Another learned potential relaxed 48 more starts. DFT relaxed 2 of the proposed structures.", "known_errors": ["Against 9 binding energies of H, O and small molecules on Ru, Rh and Ir, derived from measurements, the mean absolute error was 0.33 eV (29% of the mean size) in rev-vdW-DF2, 0.49 (43%) in r²SCAN+rVV10, 0.33 (29%) in optB88-vdW and 0.29 (25%) in RPBE. In rev-vdW-DF2, all of them were too strong. RPBE's error is mostly that of NH₃ and two alkanes, which it binds too weakly or not at all. In rev-vdW-DF2, 7 differences between them of over 0.2 eV (0.61 on average) were 25% off, and 100% had the right sign. So rev-vdW-DF2 missed our pass mark (0.2 eV and 25%, with differences under 50% off and 85% right in sign). Trends between faces are barely tested. No measured case had a halogen, a precursor or a large ligand, or was on Mo or a compound.", "A random 75 early fragments were searched again, about three times as hard and from another seed. In rev-vdW-DF2 that found a state over 0.1 eV lower (3% of a mean formation energy) in 6 of them, by at most 0.8 eV. The larger ones among them had had about 50 to 65 starts on PET-MAD, where later ones have 112."], "formation_energy_eV": {"reaction": "NH3(g) → N* + 1.5 H2(g)", "rev-vdW-DF2": 1.0, "r²SCAN+rVV10": 0.96, "optB88-vdW": 1.03, "RPBE": 1.45, "range": "0.49 eV, 44% of their mean size (0.07 eV without RPBE)", "signs": "agree"}, "in_rev-vdW-DF2": {"bonded": "N to 3 Pt", "bonds_to_the_slab_Å": {"N1–Pt(s)": [1.93, 1.93, 1.94]}, "bader_charge_e": -0.62, "work_function_eV": {"clean": 5.95, "with_it": 5.94}, "d_band_centre_of_the_bonded_atoms_when_clean_eV": -2.18, "largest_move_of_a_slab_atom_Å": 0.17, "wavenumbers_cm-1": "413 521 524", "poses_and_their_eV_above_it_on_the_structures_mesh": [["N to 3 Pt", 0.0], ["N to 3 Pt", 0.23]], "structure_Å": "N1 0.00 0.00 0.96; Pt(s) 1.72 0.19 0.11; Pt(s) -0.69 -1.60 0.11; Pt(s) -1.03 1.39 0.11"}, "run_times": ["a search for a fragment's poses with the learned potential PET-MAD (77 atoms): 52 s on 16 vCPUs (AMD EPYC).", "relaxations with a learned potential, and not DFT (77 atoms): 3 s on one shared H100.", "rev-vdW-DF2 relaxation of a slab, 3 runs (76 to 77 atoms): 66 to 86 s each on 16 vCPUs (AMD EPYC, Intel Xeon).", "rev-vdW-DF2 single point on a slab, with a search for lower electronic states, 3 runs (76 to 77 atoms): 29 to 1,024 s each on 16 vCPUs (AMD EPYC, Intel Xeon).", "r²SCAN+rVV10 single point on a slab, with a search for lower electronic states, 2 runs (76 to 77 atoms): 496 to 506 s each on 16 vCPUs (Intel Xeon).", "optB88-vdW single point on a slab, with a search for lower electronic states, 2 runs (76 to 77 atoms): 80 to 156 s each on 16 vCPUs (AMD EPYC, Intel Xeon).", "RPBE single point on a slab, with a search for lower electronic states, 2 runs (76 to 77 atoms): 59 to 171 s each on 16 vCPUs (AMD EPYC, Intel Xeon).", "rev-vdW-DF2 force constants of an adsorbate by finite differences in the DFT code (77 atoms): 121 s on 16 vCPUs (AMD EPYC)."]}